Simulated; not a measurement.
{"formula": "Ca3TeSe2", "space_group": "P-3m1", "property": "Seebeck coefficient against doping and temperature", "of": {"carriers": "electrons"}, "method": {"name": "Boltzmann equation at a constant relaxation time, on HSE06's bands with spin–orbit coupling, as our own script fitted them to its levels and r²SCAN's", "program": "The DFT code and BoltzTraP2 26.3.1", "known_error": "In our only tests with gaps over 1 eV in r²SCAN, on three oxides and TiCoSb, whose gaps reach 2.2 eV, it fell short of all 14 measured coefficients, typically by a third. Our checks add no k-points between the lines that a note describes, so a value can occasionally be off by several times what they show, above all where many bands cross near an edge, as in a supercell."}, "notes": ["Each mass is that of one parabolic band with as many electrons and the same conductivity or Seebeck coefficient.", "The values without an axis are for grains of all orientations side by side.", "While one sign of carrier conducts, the coefficient depends on how the relaxation time changes with energy, and not on its length. The second set of values has scattering in proportion to the density of states, which in doped crystals missed measurements by more, nearly always falling short, and sometimes had the wrong sign.", "The highest power factor is sought among the dopings of 10¹⁷ to 10²¹ per cm³ that give the coefficient the carriers' own sign, and leave the Fermi level within 0.5 eV of the gap.", "Doping only moves the Fermi level in the static crystal's bands, which is crude at 10²¹ per cm³. Phonon drag and polarons are left out, and whether the crystal can be so doped or so heated isn't calculated.", "The remaining notes are on the crystal's structure and ground state.", "The gap in r²SCAN+rVV10 is typically 20 to 30% too narrow, by our tests.", "With spin–orbit coupling a gap in r²SCAN+rVV10 is usually too narrow, so it needn't be nearer the real one than the gap without."], "structure": {"cell": {"a": 4.276, "c": 10.509}, "sites": [["Ca", "1a", 0, 0, 0], ["Ca", "2d", "1/3", "2/3", 0.3185], ["Te", "1b", 0, 0, 0.5], ["Se", "2d", "1/3", "2/3", 0.8405]], "relaxed_in": "r²SCAN+rVV10", "starting_structure": "a calculated one from the Open Quantum Materials Database"}, "values": {"net_doping_per_cm3": [1e+18, 1e+19, 1e+20, 1e+21], "seebeck_coefficient_microvolt_per_K": {"300 K": [-485, -289, -117, -30], "600 K": [-575, -377, -189, -58], "900 K": [-628, -430, -238, -84]}, "seebeck_coefficient_with_scattering_by_density_of_states_microvolt_per_K": {"300 K": [-439, -246, -84, -18], "600 K": [-528, -331, -147, -35], "900 K": [-579, -382, -192, -53]}, "seebeck_coefficient_by_axis_microvolt_per_K": {"a": {"300 K": [-484, -289, -117, -30], "600 K": [-575, -377, -189, -58], "900 K": [-628, -431, -238, -85]}, "c": {"300 K": [-485, -290, -117, -30], "600 K": [-575, -377, -189, -58], "900 K": [-628, -430, -238, -82]}}, "conductivity_over_relaxation_time_1e18_per_ohm_m_s": {"300 K": [0.076, 0.76, 7.5, 67], "600 K": [0.074, 0.74, 7.3, 66], "900 K": [0.072, 0.72, 7.1, 65]}, "conductivity_over_relaxation_time_by_axis_1e18_per_ohm_m_s": {"a": {"300 K": [0.077, 0.77, 7.5, 67], "600 K": [0.075, 0.75, 7.4, 67], "900 K": [0.073, 0.72, 7.2, 66]}, "c": {"300 K": [0.075, 0.75, 7.4, 65], "600 K": [0.073, 0.73, 7.2, 65], "900 K": [0.071, 0.71, 7.0, 64]}}, "undoped_seebeck_coefficient_microvolt_per_K": {"900 K": -428}, "undoped_seebeck_coefficient_with_scattering_by_density_of_states_microvolt_per_K": {"900 K": -79}, "undoped_seebeck_coefficient_by_axis_microvolt_per_K": {"a": {"900 K": -207}, "c": {"900 K": -1172}}, "undoped_conductivity_over_relaxation_time_1e18_per_ohm_m_s": {"900 K": 2.3e-05}, "undoped_conductivity_over_relaxation_time_by_axis_1e18_per_ohm_m_s": {"a": {"900 K": 2.7e-05}, "c": {"900 K": 1.6e-05}}, "undoped_carriers_of_each_sign_per_cm3": {"900 K": 210000000000000.0}, "fermi_level_above_the_conduction_band_bottom_eV": {"300 K": [-0.08, -0.02, 0.08, 0.36], "600 K": [-0.22, -0.09, 0.05, 0.36], "900 K": [-0.37, -0.19, 0.01, 0.35]}, "conductivity_mass_in_electron_masses": {"300 K": [0.37, 0.37, 0.38, 0.42], "600 K": [0.38, 0.38, 0.39, 0.43], "900 K": [0.39, 0.39, 0.4, 0.43]}, "seebeck_mass_in_electron_masses": {"300 K": [0.93, 0.93, 0.94, 0.99], "600 K": [0.94, 0.94, 0.94, 0.99], "900 K": [0.95, 0.95, 0.95, 0.98]}, "highest_power_factor_over_relaxation_time_1e10_W_per_m_K2_s": {"300 K": 10, "600 K": 28, "900 K": 51}, "doping_at_that_power_factor_per_cm3": {"300 K": 7e+19, "600 K": 2e+20, "900 K": 4e+20}, "seebeck_coefficient_at_that_power_factor_microvolt_per_K": {"300 K": -136, "600 K": -135, "900 K": -134}, "gap_of_these_bands_eV": 2.02}, "ground_state": {"method": "r²SCAN+rVV10", "program": "dft", "energy_above_hull_meV_per_atom": 18, "magnetic_order": "none"}, "notes_on_the_results": {"notes": ["The bands are r²SCAN's, corrected by a fit to HSE06's own levels at 43 k-points. Near the edges the fit misses a point that is left out of it by about 1 meV, on average.", "The bands have a gap of 2.02 eV, against a gap of 1.65 eV in r²SCAN with spin–orbit coupling.", "Within 0.3 eV of their bottom, the conduction bands have minima at M (3 valleys). Valleys with a barrier of under 15 meV between them count as one. Where two bands cross, the interpolation can make the crossing look like a valley.", "The sums count the calculated bands' states within 1.2 eV of the band edges, with BoltzTraP2's limit on the Fermi function's argument (fd._FD_XMAX) set to 60. For the second set, our script finds the mean squared velocity at each energy in bins of 0.005 meV, on up to eight randomly shifted k-meshes.", "BoltzTraP2 interpolated the bands from 481 k-points that symmetry leaves distinct, and misses further points near the edges by about 1 meV. The crystal's lattice planes lie up to 10.5 Å apart, so each k-point near a band edge was put on a line of 12 across the zone, at right angles to those planes. As a check, the sums were repeated with lines of half as many, and with a Fourier series that is smoother from one line to the next, each time with other random shifts. That changes the given tables of Seebeck coefficients and conductivities by 2% or less, with a coefficient's size taken as at least 86 μV/K and at most 500.", "The undoped values hang on the gap, and the coefficient above all on the assumption that electrons and holes have the same relaxation time. At 900 K they hold only for a perfect crystal, since a real one's defects can outnumber so few carriers. At 300 and 600 K so few carriers cross the gap that they aren't given."]}, "run_times": {"this_property": ["r²SCAN single point, 2 runs (6 atoms): 6 s (81 k-points) and 7 s (243 k-points) on 4 vCPUs (AMD EPYC).", "r²SCAN single point with band energies, 2 runs (6 atoms, 81 k-points): 7 s (bands at 11 k-points) and 8 s (bands at 58 k-points) on 4 vCPUs (AMD EPYC).", "r²SCAN+SOC single point with band energies, 3 runs (6 atoms, 81 k-points): from 9 s (bands at 31 k-points) to 18 s (bands at 101 k-points) on 16 vCPUs (AMD EPYC), summing to 42 s.", "r²SCAN+SOC single point with band energies (6 atoms, 81 k-points, bands at 7 k-points): 12 s on 4 vCPUs (Intel Xeon).", "Gaussian-process model of a hybrid's correction to the bands, 3 runs: 1 s each on 4 vCPUs (AMD EPYC), summing to 3 s.", "HSE06+SOC single point with band energies, 2 runs (6 atoms, 36 k-points, light settings): 66 s (bands at 16 k-points) and 72 s (bands at 20 k-points) on 16 vCPUs (AMD EPYC).", "r²SCAN+SOC single point with band energies, 2 runs (6 atoms, 81 k-points): 40 s (bands at 143 k-points) and 40 s (bands at 142 k-points) on 16 vCPUs (Intel Xeon).", "BoltzTraP2, band interpolation and Boltzmann transport, 3 runs (6 atoms, 5 bands): from 7 s (394 irreducible k-points) to 11 s (481 irreducible k-points) on 4 vCPUs (AMD EPYC), summing to 27 s.", "BoltzTraP2, band interpolation and search for valleys (6 atoms, 5 bands, 202 irreducible k-points): 3 s on 4 vCPUs (AMD EPYC).", "Together these used 74 vCPU-minutes."]}}